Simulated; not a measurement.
{"formula": "LuNbOs2", "space_group": "P4/mmm", "property": "Bader charges", "method": {"name": "r²SCAN, with Bader's analysis of the density", "program": "our DFT code", "known_error": "In our tests on over 100 crystals, our DFT code's and VASP's mean charges of an element differed by 0.01 e in the median, and by about 0.3 e at most, in perchlorates, where our DFT code's match a calculation with all the electrons."}, "notes": ["A Bader charge is not an oxidation state: in a salt it's usually smaller, and in an alloy it also counts how the atoms share the space.", "Our own script averages the atoms' charges, and gives any maximum of the density on a bond between two like atoms of a non-metal or metalloid to those atoms.", "Electrons between the atoms, as in an electride, count as an atom's unless the density has a maximum there.", "The values leave out spin–orbit coupling."], "structure": {"cell": {"a": 3.217, "c": 6.638}, "sites": [["Lu", "1a", 0, 0, 0], ["Nb", "1b", 0, 0, 0.5], ["Os", "2h", 0.5, 0.5, 0.2716]], "relaxed_in": "r²SCAN", "starting_structure": "a calculated one from the Alexandria database"}, "values": {"mean_charges_e": {"Lu": 1.52, "Nb": 1.43, "Os": -1.48}, "mean_basin_volumes_Å3": {"Lu": 12.8, "Nb": 12.2, "Os": 21.9}}, "ground_state": {"method": "r²SCAN", "program": "our DFT code", "energy_above_hull_meV_per_atom": 0, "magnetic_order": "none"}, "run_times": {"this_property": ["Our DFT code, r²SCAN single point with Bader charges (4 atoms, 3,072 k-points): 39 s on 4 vCPUs (Intel Xeon)."]}}